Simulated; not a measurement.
{"formula": "Na5InO4", "space_group": "Pmmn", "property": "effective masses", "method": {"name": "r²SCAN without spin–orbit coupling or phonons, as the bare bands' conductivity masses, averaged over each edge's carriers at 300 K", "program": "The DFT code and BoltzTraP2 26.3.1", "known_error": "We have no test on bands as narrow as its holes', whose masses depend strongly on the functional, and whose real carriers often hop as small polarons, while in our tests the electrons' masses of 12 semiconductors were 8% off HSE06's."}, "notes": ["A carrier's mass is the harmonic mean over directions.", "The distance to the next band is the least at one k-point, among the states within 0.1 eV of the edge.", "Coordinates of k are in the reciprocal axes of the conventional cell.", "The remaining notes are on the crystal's structure and ground state.", "A real form can lie above another if it is made at high pressure or temperature. DFT can also misrank two forms, as r²SCAN puts rutile above anatase, and hcp Co above bcc.", "The gap of an oxide of Zn, Cd, In or tetravalent Sn in r²SCAN is often half the real one."], "values": {"electron_mass_mₑ": 0.38, "electron_masses_by_direction_mₑ": {"along b": 0.37, "along a": 0.39, "along c": 0.4}, "electron_density_of_states_mass_mₑ": 0.38, "effective_density_of_conduction_states_at_300_K_per_cm3": 5.8e+18, "conduction_bottom_at": "Γ", "distance_to_the_next_conduction_band_eV": 2.54, "hole_mass_mₑ": 8.4, "hole_masses_by_direction_mₑ": {"along a": 4.7, "along b": 10, "along c": 21}, "hole_density_of_states_mass_mₑ": 16, "effective_density_of_valence_states_at_300_K_per_cm3": 1.5e+21, "valence_top_at": "zone-boundary point k = (0, 0, 0.5)", "distance_to_the_next_valence_band_eV": 0.0}, "structure": {"origin_choice": 2, "cell": {"a": 7.365, "b": 7.573, "c": 5.453}, "sites": [["Na", "2a", 0.25, 0.25, 0.1967], ["Na", "8g", 0.0101, 0.5554, 0.2557], ["In", "2b", 0.25, 0.75, 0.7794], ["O", "4e", 0.25, 0.5166, 0.9828], ["O", "4f", 0.5119, 0.25, 0.4216]], "relaxed_in": "r²SCAN", "starting_structure": "a calculated one from the Materials Project"}, "ground_state": {"method": "r²SCAN", "program": "dft", "energy_above_hull_meV_per_atom": 6, "magnetic_order": "none"}, "notes_on_the_results": {"notes": ["The valence band comes within 0.02 eV of its top at Γ too.", "The remaining notes are on the crystal's structure and ground state.", "The crystal lies 6 meV per atom above another structure of this formula, one from the Materials Project in space group Pbca."]}, "run_times": {"this_property": ["r²SCAN single point with band energies, 6 runs (20 atoms, 45 k-points): from 7 s (bands at 39 k-points) to 21 s (bands at 320 k-points) on 16 vCPUs (AMD EPYC), summing to 84 s.", "BoltzTraP2, band interpolation and Boltzmann transport (20 atoms, 13 bands, 550 irreducible k-points): 15 s on 4 vCPUs (Intel Xeon).", "Together these used 23 vCPU-minutes."]}}